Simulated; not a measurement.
{"formula": "CeHf3O8", "space_group": "P-1", "property": "point defect", "of": {"defect": "interstitial H"}, "method": {"name": "r²SCAN supercell at one k-point, searched from several starting structures in PBEsol, corrected for its size, and set against HSE06's band edges", "program": "VASP 6.6.1, with our DFT code for the band edges and the permittivity, and pydefect 0.10.1 for the correction", "known_error": "This sort of defect wasn't checked systematically, but donors' levels deeper than 0.1 eV were 0.4 eV from measured ones on average, and anion vacancies' 0.6 eV; formation energies were 0.5 eV off for Schottky and Frenkel pairs, nearly all in halides, and a like calculation of neutral oxygen vacancies was 0.8 eV off."}, "notes": ["Charges from +1 to −1 were calculated, in a supercell of 96 atoms whose images lie 10.9 Å apart. There, at one mean-value k-point, away from Γ, VASP relaxed eleven defect structures with PBEsol, and then, with r²SCAN, the best at each charge that the defect held. A relaxation stops, often at its first step in the second functional, once it is predicted to gain under 4 meV more in the first or 8 meV in the second, and that gain is counted. One that runs out of steps may have up to 50 meV left. The size correction (after Kumagai and Oba) uses a static permittivity of 20 to 31 by axis.", "The band edges are HSE06's, by our DFT code, 3.9 eV apart. Aligned by the mean electrostatic potential, HSE06's valence-band top lies 0.66 eV below r²SCAN's, and its conduction-band bottom 0.93 eV above r²SCAN's, whose gap is 2.34 eV with the supercell's settings. These values leave out spin–orbit coupling, which narrows the ground state's gap by 0.09 eV. Unless it is said below, a deep level stays put while those edges move, so its depth changes by that edge's shift.", "Only its likeliest places were calculated, so a lower one may have been missed. Only the nearest neighbours are listed, so longer bonds may be left out.", "The remaining notes are on the crystal's structure and ground state.", "The gap in r²SCAN is typically 20 to 30% too narrow, by our tests."], "caution": "Some of these results are doubtful; see the notes after them.", "structure": {"cell": {"a": 5.239, "b": 5.429, "c": 10.404, "alpha": 89.47, "beta": 88.98, "gamma": 82.34}, "sites": [["Ce", "2i", 0.2369, 0.2131, 0.2633], ["Hf", "2i", 0.2225, 0.7101, 0.4822], ["Hf", "2i", 0.2289, 0.2222, 0.7698], ["Hf", "2i", 0.2333, 0.7095, 0.9865], ["O", "2i", 0.0119, 0.4838, 0.1216], ["O", "2i", 0.0455, 0.9601, 0.1212], ["O", "2i", 0.0505, 0.465, 0.6238], ["O", "2i", 0.065, 0.9808, 0.6203], ["O", "2i", 0.4281, 0.9067, 0.8629], ["O", "2i", 0.4434, 0.8539, 0.3464], ["O", "2i", 0.4483, 0.3687, 0.4094], ["O", "2i", 0.4683, 0.3985, 0.8906]], "relaxed_in": "r²SCAN", "starting_structure": "an ordered model of a disordered alloy, made by putting other elements into a structure from the Materials Project or the Crystallography Open Database and relaxing it with the learned potential PET-OMat"}, "values": {"stable_charges": null, "transition_levels": null, "formation_energy_with_fermi_level_at_valence_band_top_eV": null, "formation_energy_with_fermi_level_in_mid_gap_eV": null}, "ground_state": {"method": "r²SCAN", "program": "our DFT code", "energy_above_hull_meV_per_atom": 62, "magnetic_order": "none"}, "notes_on_the_results": {"notes": ["The defect's levels aren't settled, since at a charge of −1 a run didn't finish or didn't settle.", "The study goes on without counting those runs of the defect, so none of the numbers below is settled. As the Fermi level rises through the gap, the defect's charge goes from +1 to 0. (+1/0) lies 3.08 eV above the valence-band top and 0.84 eV below the conduction-band bottom: its electron traps itself on a single Ce (one with 8 O neighbours). That comes from the closed shell's own orbital, counted from the band edge, which avoids the self-interaction that spreads such a carrier. This level moves with that edge, so HSE06's shift is no part of its depth.", "At a charge of +1, it has 1 O at 0.99 Å. At a charge of 0 the defect has the trapped electron. 98% of its orbital is on one Ce. The Ce's 8 bonds to O, of 2.15 to 3.23 Å, change by between −0.04 and +0.10 Å.", "Formation energy, not settled: 0.05 eV with the Fermi level in mid-gap (−1.91 eV at the valence-band top and 1.18 eV at the conduction-band bottom), under the conditions of growth that favour the defect most, with a chemical potential, counted from the element at 0 K, of −0.71 eV for H, in equilibrium with H₂ gas at 1000 K and 1 bar. Steam and other gaseous compounds are counted only as solids at 0 K, so in a crystal that hydrogen reduces easily the true energy is higher. Where the energy is below zero, the defect would form until it had moved the Fermi level. From H₂ gas at 1000 K and 1 bar, whatever else that would form, H⁺ costs −1.91 eV with the Fermi level at the valence-band top.", "At a charge of 0 the defect can capture a hole from the valence-band top, which frees 3.08 eV. Its luminescence isn't settled, since its levels aren't, so these numbers are only for information. The atoms then move, by 1.6 amu^½ Å in mass-weighted distance, and give 0.64 eV to phonons, so the emission peaks at 2.44 eV. Of that relaxation, 0.27 eV is the correction for the cell's size, mostly for the ions' polarisation beyond it. The motion and its forces are only those within the cell. By the forces that set off that motion, the phonons' mean energy is 73 meV, and so the Huang–Rhys factor is 8.8. That makes the band 0.51 eV wide at half its height in the cold, and 0.54 eV at 300 K. The two states' parabolas cross 2.3 eV up, which is the classical barrier to capture without light. Any error in HSE06's gap passes into these energies.", "At a charge of −1 at least one starting structure didn't settle, or rearranged the whole cell, and is left out. Much of the conduction-band bottom lies on Ce, whose 4f levels r²SCAN misplaces, so the defect's levels are less sure than usual."]}, "run_times": {"this_property": ["Our DFT code, r²SCAN single point (24 atoms, 40 k-points): 22 s on 4 vCPUs (AMD EPYC 9R45).", "Our DFT code, HSE06 single point with band energies (24 atoms, 50 k-points, bands at 3 k-points): 9.1 min on 16 vCPUs (AMD EPYC).", "Our DFT code, r²SCAN single point with band energies (24 atoms, 64 k-points, bands at 4 k-points): 18 s on 16 vCPUs (AMD EPYC).", "Our DFT code, r²SCAN DFPT Γ-point phonons, permittivity and Born charges with their ground state (24 atoms, 50 k-points, 72-point k-mesh for the field's response in a reduced basis): 28 min on 16 vCPUs (AMD EPYC).", "pydefect, finite-size charge corrections, 18 runs: 2 to 3 s each on 4 vCPUs, summing to 41 s.", "Its runs, timed or not, include those on the perfect crystal, and any on an element, but not those behind its hull of competing phases."]}}